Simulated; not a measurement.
{"formula": "NpBr3", "space_group": "P6_3/m", "property": "band gap", "method": {"name": "HSE06, without phonons or spin–orbit coupling", "program": "dft", "known_error": "We have no test on such magnets, and in our tests on four magnetic dioxides of actinides HSE06 missed the measured gap by 0.3 eV on average."}, "notes": ["Whether the gap is direct is judged in the zone of the magnetic cell, which is twice as large as the crystal's primitive cell and folds its bands.", "Spin–orbit coupling, which is left out, splits a partly filled f shell, and may change this gap markedly.", "The remaining notes are on the crystal's structure and ground state.", "A partly filled 5f shell has several states in r²SCAN, and a calculation can end in one that is up to 0.1 eV per atom above the lowest, with another gap and another ranking of the magnetic orders.", "The ground state's moments on neptunium are the spins alone, without the orbital moments that spin–orbit coupling brings. The real moments on neptunium, and their order, may be quite different, or they may vanish.", "r²SCAN puts the filled 5f levels of neptunium too high and the empty ones too low, so the real gap may be much wider than r²SCAN's, as it was by 1.5 to 2 eV in our tests of three dioxides.", "r²SCAN+rVV10 can choose the wrong magnetic order, or give one to a crystal that really has none."], "caution": "The crystal's structure or ground state is in some doubt; see the notes after the results.", "values": {"band_gap_eV": 3.64, "gap_type": "indirect", "least_direct_gap_eV": 3.71, "band_gap_with_spin_orbit_eV": null}, "structure": {"cell": {"a": 7.901, "c": 4.406}, "sites": [["Np", "2c", "1/3", "2/3", 0.25], ["Br", "6h", 0.3845, 0.0852, 0.25]], "relaxed_in": "r²SCAN+rVV10", "starting_structure": "a measured one from the Crystallography Open Database"}, "ground_state": {"method": "r²SCAN+rVV10", "program": "dft", "energy_above_hull_meV_per_atom": 0, "band_gap_eV": 1.97, "band_gap_with_spin_orbit_eV": 1.76, "magnetic_order": "antiferromagnetic", "kind_of_order_is_decided_in_this_method": false}, "notes_on_the_results": {"notes": ["HSE06 with spin–orbit coupling isn't set up here for magnets. The change that the coupling makes in r²SCAN+rVV10 would leave a gap of 3.43 eV, but what it does to this partly filled shell there needn't hold in HSE06.", "The remaining notes are on the crystal's structure and ground state.", "In its magnetic order, a distortion shifts atoms by up to 0.04 Å, which is averaged out in the structure that is given.", "Its orders lie further apart than couplings of spins could put them, mostly by their fillings of the 5f orbitals, so the order is in doubt."]}, "run_times": {"this_property": ["HSE06 single point with band energies, 2 runs (16 atoms, 18 k-points, bands at 4 k-points, spin-polarised): 6.3 to 7.0 min each on 16 vCPUs (AMD EPYC).", "PBEsol+U single point, 3 runs (16 atoms, 9 k-points, spin-polarised): 12 to 62 s each on 4 vCPUs (AMD EPYC), summing to 1.8 min.", "PBEsol+U search for the lowest filling of the orbitals (16 atoms, 9 k-points, spin-polarised, light settings): 89 s on 4 vCPUs (AMD EPYC).", "Together these used 3.8 vCPU-hours."]}}